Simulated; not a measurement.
{"formula": "Nb2Pd9Pt", "space_group": "P4/mmm", "property": "optical response and colour of a metal", "method": {"name": "r²SCAN", "program": "dft", "known_error": "In our tests on 21 metals, its reflectance near 633 nm missed the measured one by 4 percentage points in the median, but by 19 to 28 in copper, TiN and AuAl₂, and in an earlier test by 38 in VN."}, "notes": ["The spectrum is that of independent particles, without local fields or spin–orbit coupling. The free electrons' damping isn't calculated, but taken as 0.1 eV. The transitions between bands are smeared by 0.1 eV, and their lifetimes, which would smooth peaks and dips, are left out.", "A reflectance is a flat surface's at normal incidence, and the colour is that of its mirror reflection in daylight. They and ε are means over polarisations. The film is free-standing and has that mean ε, and the sunlight is AM1.5G. The sphere is far smaller than the wavelength, and a value for a range is a mean over photon energy.", "The lowest plasmon is taken as the first energy at which ε₁ rises through zero with an ε₂ under 2, or under 5 if that zero is sharp. The strongest peak of energy loss can lie far higher. Over 8 eV ε₁ often grazes zero, so the plasmon can be many eV wide, and another zero could have counted. Its energy hasn't been tested against measurement."], "values": {"unscreened_plasma_energy_of_free_electrons_eV": 3.5, "least_unscreened_plasma_energy_over_polarisations_eV": 2.05, "polarisation_of_plasmon_and_onset": "across c", "lowest_plasmon_eV": 8.64, "interband_onset_eV": null, "reflectance_percent": {"450 nm": 63, "550 nm": 63, "633 nm": 65, "650 nm": 65}, "permittivity_at_633_nm": {"ε1": -3.7, "ε2": 37}, "interband_ε2": {"0.5 eV": 46, "0.75 eV": 45, "1 eV": 51, "1.25 eV": 64, "1.5 eV": 52, "2 eV": 36, "3 eV": 23, "5 eV": 6.0}, "plasmonic_quality_−ε1/ε2_at_633_nm": 0.1, "colour_CIELAB": {"L*": 84, "a*": 0, "b*": 0, "C*": 0}, "sunlight_absorbed_by_an_opaque_piece_percent": 35, "daylight_through_a_10_nm_film_percent": 12, "width_of_hyperbolic_range_eV": 0.0, "absorption_of_a_small_sphere_in_water_um2_per_um3": {"400 to 700 nm": 9.1, "700 to 1350 nm": 2.6}, "mean_interband_ε2_from_800_to_2500_nm": 52}, "structure": {"cell": {"a": 3.938, "c": 11.771}, "sites": [["Nb", "2g", 0, 0, 0.3245], ["Pd", "1c", 0.5, 0.5, 0], ["Pd", "2e", 0, 0.5, 0.5], ["Pd", "2h", 0.5, 0.5, 0.337], ["Pd", "4i", 0, 0.5, 0.1728], ["Pt", "1a", 0, 0, 0]], "relaxed_in": "r²SCAN", "starting_structure": "a calculated one from the Alexandria database"}, "ground_state": {"method": "r²SCAN", "program": "dft", "energy_above_hull_meV_per_atom": 63, "magnetic_order": "none"}, "notes_on_the_results": {"notes": ["The free electrons' plasma energy is 3.50 eV (4.0 across c and 2.1 along c). The plasmon is given for light polarised across c, where the crystal conducts best. That polarisation's ε₁ first rises through zero at 0.57 eV, but with an ε₂ of 59 that is too damped to count as a plasmon. The lowest zero that is sharp, or has little loss, is the plasmon at 8.64 eV.", "Up to 8 eV, the mean ε₂ of the transitions between bands has a local peak of 64 at 1.2 eV. For light polarised across c, the ε₂ of the transitions between bands is already over 1 at 0.3 eV, the lowest energy that is looked at, so no onset is given. A clear window, in which it stays under 1 just above the plasmon, is looked for only where the plasmon lies under 5 eV.", "The absorption of a small sphere of it in water has no strong, clear peak between 0.5 and 5 eV, but rises to 85 μm² per μm³ by 5 eV. The sphere's plasmon needs ε₁ near −3.5 and a small ε₂.", "From 0.3 eV, the lowest energy that is looked at, to 0.57 eV, ε₁ is negative for one polarisation and positive for another. But to count as hyperbolic it has to be larger in size than ε₂ in both, and no such range is 0.05 eV wide. Within that stretch it comes nearest at 0.37 eV, where ε is −56 + 86i across c and 39 + 58i along c."]}, "run_times": {"this_property": ["r²SCAN single point with independent-particle optics (12 atoms, 324 k-points, 162-point k-mesh for the optics, 220 bands, k·p interpolation between the k-points): 5.5 min on 4 vCPUs (Intel Xeon)."]}}